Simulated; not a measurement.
{"formula": "Ti5Ge3", "space_group": "P6_3/mcm", "property": "the formation energy and the cohesive energy", "method": {"name": "the RPA on formation and cohesion, starting from the crystal as relaxed in r²SCAN", "program": "VASP 6.6.1", "as_run": ["VASP calculated the energy by the RPA, with exact exchange, on r²SCAN's orbitals, for the structure that r²SCAN relaxed, and moved no atom."], "by_quantity": ["formation energy: RPA; from hcp Ti", "cohesive energy: RPA"], "in_general": "Exact exchange plus correlation in the random-phase approximation (RPA), on r²SCAN's orbitals, for the relaxed crystal, its elements and most free atoms, without vibrations. It takes metals and magnets. In our tests it missed 41 measured formation enthalpies by 0.05 eV per atom on average, and r²SCAN by 0.07. Twelve light insulators' cohesive energies were 0.1 to 0.4 eV per atom below the measurements in Goldzak et al. (2022). VASP gives the exchange and correlation energies. In a second check, our DFT code repeats them for the crystal and most elements, but no free atom. Our own scripts combine and extrapolate runs with several cutoffs, k-meshes, boxes and frozen cores.", "caveats": ["The error is judged from the changes with the k-mesh and from tests against a second program. The cohesive energy's error also has an allowance for the free atoms, which is largest, and partly a guess, for an open d shell. Both errors leave out the RPA's own error.", "The RPA's orbitals, r²SCAN's and not PBEsol's, were chosen here partly because they matched measured energies and volumes slightly better, in tests that may have included this crystal."]}, "notes": ["VASP calculated the energy by the RPA, with exact exchange, on r²SCAN's orbitals, for the structure that r²SCAN relaxed, and moved no atom.", "The exact exchange has a correction for the frozen outer core of Ge, from separate runs with and without those shells in the valence.", "The error is judged from the changes with the k-mesh and from tests against a second program. The cohesive energy's error also has an allowance for the free atoms, which is largest, and partly a guess, for an open d shell. Both errors leave out the RPA's own error. Between two forms of one formula the elements cancel, which usually leaves an error of 0.01 to 0.025 eV per atom. The calculations went as far as 24 k-points for Ti₅Ge₃, with reduced cutoffs on the finest mesh."], "structure": {"cell": {"a": 7.55, "c": 5.194}, "sites": [["Ti", "4d", "1/3", "2/3", 0], ["Ti", "6g", 0.251, 0, 0.25], ["Ge", "6g", 0.6109, 0, 0.25]], "relaxed_in": "r²SCAN", "starting_structure": "a measured one from the Crystallography Open Database"}, "values": {"formation_energy_by_the_RPA_in_eV_per_atom": "-0.72 (from hcp Ti)", "cohesive_energy_by_the_RPA_in_eV_per_atom": 5.04}, "notes_on_the_results": {"notes": ["Formation energy by the RPA: −0.72 ± 0.04 eV per atom, from hcp Ti (space group P6_3/mmc) and Ge (space group Fd-3m), whose energies were found beforehand. Solid Ti and Ge are as r²SCAN+rVV10 relaxed them.", "r²SCAN itself gives a formation energy of −0.750 eV per atom, from ω-Ti (space group P6/mmm, lower in r²SCAN than its usual form). From the RPA's forms of the elements it would give about −0.76.", "Cohesive energy by the RPA: 5.04 ± 0.38 eV per atom, from free atoms, without zero-point motion. For comparison, it gives 4.6 ± 0.6 for hcp Ti and 3.87 for Ge, in eV per atom.", "r²SCAN itself gives a cohesive energy of 5.13 eV per atom."], "on_the_method": {"uncertainty_of_the_calculation": {"formation energy": "0.04 eV per atom", "cohesive energy": "0.38 eV per atom"}}}, "run_times": {"this_calculation": ["Choice of k-meshes: 2 s on 4 vCPUs (AMD EPYC).", "VASP, r²SCAN ground state (16 atoms, 12×12×12 k-mesh): 15 min on 16 vCPUs (AMD EPYC).", "VASP, RPA@r²SCAN total energy with its ground state (16 atoms, 2×2×2 k-mesh, 460 eV cutoff, all bands, 307 eV response cutoff): 6.3 h on 32 vCPUs (AMD EPYC).", "VASP, EXX@r²SCAN energy with its ground state, 2 runs (16 atoms, 12 k-points): 5.6 to 6.1 min each on 16 vCPUs (AMD EPYC).", "VASP, RPA@r²SCAN total energy at reduced cutoffs with its ground state, 3 runs (16 atoms, 380 eV cutoff, bands to 220 eV, 150 eV response cutoff): from 14 min (2×2×2 k-mesh) to 72 min (24 k-points) on 32 vCPUs (AMD EPYC), summing to 2.0 h.", "Together these used 271 vCPU-hours."]}}